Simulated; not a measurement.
{"formula": "KAuCl2", "space_group": "R-3m", "property": "spin–orbit splittings at the band edges", "method": {"name": "r²SCAN with spin–orbit coupling", "program": "dft", "known_error": "In our tests on 11 semiconductors with no atom heavier than tellurium, r²SCAN's split-off energies were typically 5% under the measured ones (in Carrier and Wei, arXiv:cond-mat/0403409), while its gaps are usually too narrow, and its spin splittings have had only one test against measurement (Sakano et al., arXiv:1205.3005)."}, "notes": ["The bands, and so the gap, were made self-consistent with spin–orbit coupling, with no atom moved.", "The crystal has an inversion, which with time reversal keeps every level twofold, so no band's spins are split.", "Coordinates of k are in the reciprocal axes of the conventional cell.", "The remaining notes are on the crystal's structure and ground state.", "In our tests on compounds of Rh, Ir, Pd, Pt or Au with oxygen or a halogen, the gap in r²SCAN+rVV10 was typically 30 to 50% narrower than HSE06's, which may itself be too wide.", "With spin–orbit coupling a gap in r²SCAN+rVV10 is usually too narrow, so it needn't be nearer the real one than the gap without."], "structure": {"cell": {"a": 5.804, "c": 10.701}, "sites": [["K", "3a", 0, 0, 0], ["Au", "3b", 0, 0, 0.5], ["Cl", "6c", 0, 0, 0.286]], "relaxed_in": "r²SCAN+rVV10", "starting_structure": "a calculated one from the Alexandria database"}, "values": {"r²SCAN_gap_without_the_coupling_eV": 3.22, "r²SCAN_gap_with_the_coupling_eV": 3.08, "valence_top_at": "zone-boundary point k = (0.5, 0, 0.5)", "conduction_bottom_at": "Γ", "valence_spin_splitting_meV": 0, "valence_spin_splitting_coefficient_α_eV_Å": 0, "conduction_spin_splitting_meV": 0, "conduction_spin_splitting_coefficient_α_eV_Å": 0}, "ground_state": {"method": "r²SCAN+rVV10", "program": "dft", "energy_above_hull_meV_per_atom": 79, "magnetic_order": "none"}, "notes_on_the_results": {"notes": ["Without the coupling, neither edge is a threefold level that lies clear of the other bands, so no split-off energy is given.", "The remaining notes are on the crystal's structure and ground state.", "The crystal's relaxation began in space group C2/m with 4 atoms in the primitive cell, and ended within 0.03 Å of the higher symmetry of space group R-3m."]}, "run_times": {"this_property": ["r²SCAN single point, 2 runs (4 atoms): 7 s (105 k-points) and 9 s (384 k-points) on 4 vCPUs (Intel Xeon).", "r²SCAN single point with band energies, 3 runs (4 atoms, 105 k-points): from 6 s (bands at 15 k-points) to 12 s (bands at 172 k-points) on 4 vCPUs (Intel Xeon), summing to 25 s.", "r²SCAN+SOC single point with band energies (4 atoms, 105 k-points, with a search for the band edges over many further k-points): 9 s on 16 vCPUs (Intel Xeon).", "Together these used 5.1 vCPU-minutes."]}}